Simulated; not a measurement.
{"formula": "InSbS3", "space_group": "Pnma", "property": "point defect", "of": {"defect": "Eu on Sb's site"}, "method": {"name": "r²SCAN+rVV10 supercell at one k-point, searched from several starting structures in PBEsol, corrected for its size, and set against HSE06's band edges, with the energies of the states that are stable or nearly so from a larger supercell of 120 atoms", "program": "VASP 6.6.1, with our DFT code for the band edges and the permittivity, and pydefect 0.10.1 for the correction", "known_error": "Levels of a 4f shell weren't checked against measurement, but in r²SCAN Eu's lay 1.1 and 2.9 eV nearer the valence band, in two crystals, than an empirical model of spectra puts them; formation energies were 0.5 eV off for Schottky and Frenkel pairs, nearly all in halides, and a like calculation of neutral oxygen vacancies was 0.8 eV off; those tests had no larger supercell."}, "notes": ["Charges from +2 to −2 were calculated, in a supercell of 60 atoms whose images lie 10.1 Å apart. There, at one mean-value k-point, away from Γ, VASP relaxed 22 defect structures with PBEsol, and then, with r²SCAN+rVV10, the best at each charge that the defect held. A relaxation stops, often at its first step in the second functional, once it is predicted to gain under 4 meV more in the first or 8 meV in the second, and that gain is counted. One that runs out of steps may have up to 50 meV left. The size correction (after Kumagai and Oba) uses a static permittivity of 16 to 37 by axis.", "Where Eu has a partly filled d or f shell, its levels are less sure, since r²SCAN misplaces such a shell. Spin–orbit coupling is left out, though it is strong in the f shell of Eu.", "The remaining notes are on the crystal's structure and ground state.", "The gap in r²SCAN+rVV10 is typically 20 to 30% too narrow, by our tests."], "caution": "Some of these results are doubtful; see the notes after them.", "structure": {"cell": {"a": 9.325, "b": 3.824, "c": 13.277}, "sites": [["In", "4c", 0.1526, 0.25, 0.0438], ["Sb", "4c", 0.0268, 0.25, 0.6505], ["S", "4c", 0.001, 0.25, 0.8833], ["S", "4c", 0.1587, 0.25, 0.484], ["S", "4c", 0.3094, 0.25, 0.2082]], "relaxed_in": "r²SCAN+rVV10", "starting_structure": "a calculated one from the Materials Project"}, "values": {"host_band_gap_eV": 2.14, "stable_charges": [0, -1], "transition_levels": [{"charges": "0/-1", "above_valence_band_eV": 0.99, "below_conduction_band_eV": 1.14}], "formation_energy_with_fermi_level_at_valence_band_top_eV": {"+1": 0.65, "0": 0.6, "-1": 1.59}, "formation_energy_with_fermi_level_in_mid_gap_eV": 0.53, "growth_for_these_energies": {"favours_the_defect": "most", "chemical_potentials_from_elements_at_0_K_eV": {"Eu": -5.27, "Sb": -0.85}, "in_equilibrium_with": ["elemental S", "solid In₂S₃ from the Materials Project", "solid Eu₂SbS₄ (structure by analogy)"]}, "unpaired_electrons": {"0": 6, "-1": 7}, "capture_of_a_carrier": {"charge_before": 0, "captures": "electron", "zero_phonon_line_eV": 1.14, "relaxation_energy_eV": 0.19, "mean_phonon_energy_meV": 26, "huang_rhys_factor": 7.4, "classical_barrier_to_nonradiative_capture_eV": 1.19, "emission_peak_if_radiative_eV": 0.95, "emission_width_at_300_K_eV": 0.24}}, "ground_state": {"method": "r²SCAN+rVV10", "program": "our DFT code", "energy_above_hull_meV_per_atom": 0, "magnetic_order": "none"}, "notes_on_the_results": {"notes": ["Aligned by the mean electrostatic potential, HSE06's valence-band top lies 0.30 eV below r²SCAN+rVV10's, and its conduction-band bottom 0.21 eV above r²SCAN+rVV10's, whose gap is 1.62 eV with the supercell's settings. These values leave out spin–orbit coupling, which narrows the ground state's gap by 0.03 eV. Unless it is said below, a deep level stays put while those edges move, so its depth changes by that edge's shift.", "With r²SCAN+rVV10, VASP also relaxed the states that are stable or nearly so in a larger supercell, of 120 atoms whose images lie 14.8 Å apart, and corrected them likewise. That changed their energies by −0.06 eV at +1, −0.03 eV at 0 and −0.06 eV at −1. The results include those changes, while the structures, the relaxation that follows a capture and any other state's energy are the first cell's. Counting from the valence-band top, the first cell alone gave (0/−1) at 1.02 eV.", "No positive state was found to be stable in the gap (though the crossing (+1/0) lies only 0.05 eV inside the valence band).", "At a charge of 0, with six unpaired electrons and 93% of the atoms' spin on one Eu, it has 6 S at 2.86 to 2.96 Å, where Sb had 6 S at 2.53 to 3.14 Å, and lies 0.4 Å off the site. At a charge of −1, with seven unpaired electrons and 98% of the atoms' spin on one Eu, it has 6 S at 2.93 to 2.99 Å, where Sb had 6 S at 2.53 to 3.14 Å, and lies 0.5 Å off the site.", "At a charge of 0 the defect can capture an electron from the conduction-band bottom, which frees 1.14 eV. The atoms then move, by 1.7 amu^½ Å in mass-weighted distance, and give 0.19 eV to phonons, so the emission peaks at 0.95 eV. Of that relaxation, 0.11 eV is the correction for the cell's size, mostly for the ions' polarisation beyond it. The motion and its forces are only those within the cell. By the forces that set off that motion, the phonons' mean energy is 26 meV, and so the Huang–Rhys factor is 7.4. That makes the band 0.17 eV wide at half its height in the cold, and 0.24 eV at 300 K. The two states' parabolas cross 1.2 eV up, which is the classical barrier to capture without light. Any error in HSE06's gap passes into these energies. Stiff modes rule the phonons' mean energy, so the Huang–Rhys factor is a lower bound. This isn't the light of a transition within Eu's own d or f shells, which wasn't calculated. In our tests in GaN, this method's emission peaks were 0.15 to 0.9 eV too low.", "These numbers aren't settled, and are only for information. With the Fermi level at the valence-band top, the formation energy came out at 0.94 eV at a charge of +2.", "With the Fermi level less than 0.54 eV below the conduction-band bottom its energy is below zero, so it would form until it had pushed the Fermi level back.", "At a charge of +1, where it isn't stable, the last carriers may be the band's own, which only so small a cell holds near the defect. Each charge's spin was set by Hund's rule. An electron that might trap itself beside it wasn't sought. Only the nearest neighbours are listed, so longer bonds may be left out.", "The remaining notes are on the crystal's structure and ground state.", "Learned potentials relaxed some other structures of this formula and put them higher, and DFT didn't calculate them, so one may still be lower."]}, "run_times": {"this_property": ["Our DFT code, r²SCAN single point, 2 runs (20 atoms): 11 s (20 k-points) and 27 s (84 k-points) on 4 vCPUs (AMD EPYC).", "Our DFT code, r²SCAN single point with band energies, 2 runs (20 atoms, 20 k-points): 8 s (bands at 24 k-points) and 14 s (bands at 67 k-points) on 16 vCPUs (AMD EPYC).", "Our DFT code, r²SCAN single point with band energies (20 atoms, 48 k-points, bands at 4 k-points): 20 s on 4 vCPUs (AMD EPYC).", "Our DFT code, HSE06 single point with band energies (20 atoms, 24 k-points, bands at 7 k-points): 4.7 min on 16 vCPUs (AMD EPYC).", "Our DFT code, r²SCAN DFPT Γ-point phonons, permittivity and Born charges with their ground state (20 atoms, 36 k-points, further k-points of its own for the field's response): 95 s on 16 vCPUs (AMD EPYC).", "pydefect, finite-size charge corrections, 28 runs: 2 to 3 s each on 4 vCPUs, summing to 70 s.", "Its runs, timed or not, include those on the perfect crystal, and any on an element, but not those behind its hull of competing phases."]}}